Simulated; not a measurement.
{"formula": "K2AuP", "space_group": "Cmcm", "property": "point defect", "of": {"defect": "S on P's site"}, "method": {"name": "DD-RSH-CAM supercell at one k-point, with the atoms held where r²SCAN+rVV10 left them after a search in PBEsol, and corrected for its size", "program": "VASP 6.6.1, with our DFT code for the band gap and the permittivities, and pydefect 0.10.1 for the correction", "known_error": "Seventeen donors' levels were 0.19 eV from measured ones on average, but the six deeper than 0.1 eV were 0.4 off and the worst 1.7."}, "notes": ["Charges from +1 to −1 were calculated, in a supercell of 48 atoms whose images lie 9.7 Å apart. There, at one mean-value k-point, away from Γ, VASP relaxed eleven defect structures with PBEsol, and then, with r²SCAN+rVV10, the best at each charge that the defect held. A relaxation stops, often at its first step in the second functional, once it is predicted to gain under 4 meV more in the first or 8 meV in the second, and that gain is counted. One that runs out of steps may have up to 50 meV left. The size correction (after Kumagai and Oba) uses a static permittivity of 7.5 to 15.5 by axis.", "Only the nearest neighbours are listed, so longer bonds may be left out.", "A shallow level's depth isn't the hybrid's own, since the model takes its mass and permittivity from the study in r²SCAN.", "The remaining notes are on the crystal's structure and ground state.", "The gap in r²SCAN+rVV10 is typically 20 to 30% too narrow, by our tests."], "values": {"host_band_gap_eV": 1.95, "stable_charges": [1, 0], "transition_levels": [{"charges": "+1/0", "above_valence_band_eV": 1.91, "below_conduction_band_eV": 0.04, "kind": "shallow donor"}]}, "structure": {"cell": {"a": 9.68, "b": 7.396, "c": 6.086}, "sites": [["K", "8g", 0.1716, 0.3541, 0.25], ["Au", "4a", 0, 0, 0], ["P", "4c", 0, 0.7485, 0.25]], "relaxed_in": "r²SCAN+rVV10", "starting_structure": "a measured one from the Crystallography Open Database"}, "ground_state": {"method": "r²SCAN+rVV10", "program": "our DFT code", "energy_above_hull_meV_per_atom": 0, "magnetic_order": "none"}, "notes_on_the_results": {"notes": ["VASP then ran DD-RSH-CAM on four of the defect's structures and on the perfect cell, with the atoms held. Those are the states that were stable in r²SCAN or might become so, and the hybrid hasn't tested any other charge. The valence-band top is the perfect cell's highest level, moved by r²SCAN's step from its k-point to the true top, and the gap of 1.9 eV is DD-RSH-CAM's by our DFT code. These values leave out spin–orbit coupling, which narrows the ground state's gap by 0.10 eV. DD-RSH-CAM's share of exact exchange falls from 100% at short range to 16% at long range, which is the inverse of the crystal's electronic permittivity, and is half way between at 0.4 Å. Where a band edge is made of d levels whose shell isn't full, DD-RSH-CAM's gap can be far too wide: by 1 to 3 eV in the monoxides from MnO to NiO (Liu et al., 2020, J. Phys.: Condens. Matter 32, 015502). In our tests it is 0.7 eV too wide in TiO₂, whose shell is empty, and in LiCoO₂, whose cobalt has no moment, it is 6.5 eV where HSE06 gives 4.2.", "As the Fermi level rises through the gap, the defect's charge goes from +1 to 0. (+1/0) is shallow: no deeper state of its electron was found, and a hydrogen-like model with a calculated band mass of 0.3 free-electron masses binds it by roughly 0.035 eV. No negative state was found to be stable in the gap (though −1 misses by only 0.04 eV).", "Counting from the valence-band top, the study from r²SCAN+rVV10's energies, in HSE06's gap of 1.5 eV, has (+1/0) shallow, about 0.035 eV from the conduction-band bottom by a hydrogen-like model.", "At a charge of +1, it has 2 Au at 2.44 Å and 4 K at 3.27 to 3.32 Å, where P had 2 Au at 2.40 Å and 4 K at 3.27 to 3.36 Å."]}, "run_times": {"this_property": ["Our DFT code, r²SCAN DFPT permittivity and Born charges with their ground state (8 atoms, 5×5×5 k-mesh, further k-points of its own for the field's response): 25 s on 16 vCPUs (AMD EPYC).", "Our DFT code, RPA@r²SCAN dielectric matrix at one q-point with its ground state (8 atoms, 4 k-points, 909 empty bands, 150 eV screening cutoff): 13 s on 16 vCPUs (AMD EPYC).", "Our DFT code, DD-RSH-CAM single point (8 atoms, 105 k-points): 39 s on 16 vCPUs (AMD EPYC).", "Our DFT code, DD-RSH-CAM's screened stand-in single point with band energies (8 atoms, 105 k-points, bands at 1 k-point): 71 s on 16 vCPUs (AMD EPYC).", "Our DFT code, r²SCAN single point, 2 runs (8 atoms): 8 s (48 k-points) and 9 s (180 k-points) on 4 vCPUs (AMD EPYC).", "Our DFT code, r²SCAN single point with band energies, 2 runs (8 atoms, 48 k-points): 8 s (bands at 8 k-points) and 9 s (bands at 70 k-points) on 4 vCPUs (AMD EPYC).", "Our DFT code, HSE06 single point with band energies (8 atoms, 105 k-points, bands at 1 k-point): 71 s on 16 vCPUs (AMD EPYC).", "Our DFT code, r²SCAN single point with band energies (8 atoms, 105 k-points, bands at 4 k-points): 8 s on 4 vCPUs (AMD EPYC).", "Our DFT code, r²SCAN DFPT Γ-point phonons, permittivity and Born charges with their ground state (8 atoms, 5×5×5 k-mesh, further k-points of its own for the field's response): 44 s on 16 vCPUs (AMD EPYC).", "pydefect, finite-size charge corrections, 12 runs: 2 to 3 s each on 4 vCPUs, summing to 25 s.", "Its runs, timed or not, include those on the perfect crystal, and the semilocal search for the defect's structures."]}}